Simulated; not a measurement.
{"material": "amorphous Ga₀.₉Ti₀.₁O₁.₅₅ on InAlAs₂", "family": "amorphous insulators on silicon, germanium and other cubic channels", "design": {"channel": "InAlAs2", "host": "Ga", "guest": "Ti", "share": 0.1, "nitrogen": 0}, "what": "one periodic stack of amorphous Ga₀.₉Ti₀.₁O₁.₅₅ and InAlAs₂(001), with two interfaces", "formula": "Al24Ga58In24Ti6As40O111", "method": "A stack is periodic, with two abrupt interfaces on InAlAs₂(001), and has no native oxide, interlayer, hydrogen or fixed charge. Both of the channel's faces end in Al and In. The insulator has just enough extra anions to take the electrons of the faces' cut bonds. The channel is an unstrained, ordered cell of eight atoms, and not a random alloy. The insulator was melted and quenched between the faces by the learned potential PET-MAD, with every mass set to 25 u, under restraints that keep the channel whole, its back bonds free of anions, the anions apart and the film unpolarised. Then r²SCAN relaxed it for up to about eight steps at one k-point, with the channel's inner planes held, and lined up the two sides by the potentials at their atoms. The insulator's edges are medians over 6 cells of the glass alone, which PET-MAD quenched and r²SCAN relaxed. They are from PBE0 with 1/ε∞ of exact exchange, in one snapshot of PET-MAD's zero-point and 300 K vibrations. The channel's edges are HSE06's at r²SCAN's lattice, with the valence edge raised as spin–orbit coupling raises r²SCAN's. The code is our DFT code, but for the channel's lattice and spin–orbit shift and the glass's ε∞, which are VASP's.", "check_against_measurements": {"summary": "This method failed its check, against internal photoemission from one group on 12 channels and photoemission from seven groups on silicon. Between channels, a change in the insulator's conduction edge over the channel's valence edge was 0.68 eV off (root mean square), where 0.5 was allowed and predicting no change gives 0.70. A change of insulator was 0.69 eV off for electrons, against 0.64, and 0.87 for holes, against 0.92. Without silica, both were about twice as far off as predicting no change. Against internal photoemission, the conduction edges of insulators other than silica lay 0.5 eV too low on silicon, on average, and 0.5 eV too high on germanium. Barriers for holes were 0.7 eV too high on average, and Al₂O₃'s and HfO₂'s on silicon 0.9 to 2.3 eV too high. Nine of the alloy channels weren't compared, SiGe among them. The channel's gap, which the barrier for electrons subtracts, is unchecked, as are the density, the permittivity and the bonds.", "properties": {}}, "caveats": ["The potential feels no long-range field, and it sets where the ions near the interface end up, and so the interface's dipole. Melting eight pairs again in r²SCAN moved their mean barriers by up to 0.7 eV, and the standard errors leave that out.", "A stack has a gap if r²SCAN gives it over 0.3 eV at its one k-point. The others are averaged in, and the mean is unsound if they are the majority.", "By our own rule, a cell is partly crystallised if its cations' strongest Bragg peak is over half a perfect crystal's. Glassy ones have 0.15 to 0.4 of it, and some lie between.", "The hybrid's gaps of these glasses can miss those of real films by about 2 eV either way. Silica's is 9.9 eV against a measured 8.9 (Afanas'ev and Stesmans, 2000)."], "this_stack": {"electron_barrier_ev": -0.322, "hole_barrier_ev": 3.799, "r2scan_gap_at_one_k_point_ev": 0.639}, "mean_of_all_stacks": {"electron_barrier_ev": 0.119, "hole_barrier_ev": 3.359, "percent_with_a_gap": 100.0}, "partly_crystallised": false, "strongest_bragg_peak_of_the_cations": 0.19, "mean_atom_of_the_channel_faces": {"bonds_to_insulator_anions": 2.312, "bonds_to_insulator_cations": 0.375, "bonds_along_the_face": 0.0, "share_with_under_four_bonds": 0.0}, "largest_force_left_ev_angstrom": 0.064, "quench_ps": 15.3, "structure_from_learned_potential": {"lattice_angstrom": [[11.771, 0.0, 0.0], [0.0, 11.771, 0.0], [0.0, 0.0, 32.811]], "sites_fractional": [["Al", 0.003, 0.9843, 0.4422], ["In", 0.2135, 0.1997, 0.4525], ["Al", 0.034, 0.5013, 0.4645], ["In", 0.2379, 0.7428, 0.444], ["Al", 0.5257, 0.0075, 0.4585], ["In", 0.7186, 0.2399, 0.4493], ["Al", 0.5296, 0.5402, 0.452], ["In", 0.7684, 0.7555, 0.4424], ["As", 0.1159, 0.3678, 0.4102], ["As", 0.3945, 0.1251, 0.411], ["As", 0.1239, 0.8775, 0.3965], ["As", 0.3922, 0.6297, 0.4044], ["As", 0.6097, 0.3854, 0.4039], ["As", 0.8824, 0.131, 0.4071], ["As", 0.6192, 0.8842, 0.4054], ["As", 0.9037, 0.6236, 0.4027], ["Al", 0.9991, 0.2546, 0.3611], ["In", 0.2641, 0.0102, 0.3588], ["Al", 0.9992, 0.7498, 0.3571], ["In", 0.2508, 0.4959, 0.362], ["Al", 0.498, 0.2545, 0.3609], ["In", 0.7531, 0.0045, 0.3593], ["Al", 0.5045, 0.7565, 0.3598], ["In", 0.7578, 0.507, 0.3606], ["As", 0.1142, 0.125, 0.3139], ["As", 0.3858, 0.375, 0.3139], ["As", 0.1142, 0.625, 0.3139], ["As", 0.3858, 0.875, 0.3139], ["As", 0.6142, 0.125, 0.3139], ["As", 0.8858, 0.375, 0.3139], ["As", 0.6142, 0.625, 0.3139], ["As", 0.8858, 0.875, 0.3139], ["Al", 0.0, 0.0, 0.2691], ["In", 0.25, 0.25, 0.2691], ["Al", 0.0, 0.5, 0.2691], ["In", 0.25, 0.75, 0.2691], ["Al", 0.5, 0.0, 0.2691], ["In", 0.75, 0.25, 0.2691], ["Al", 0.5, 0.5, 0.2691], ["In", 0.75, 0.75, 0.2691], ["As", 0.1142, 0.375, 0.2242], ["As", 0.3858, 0.125, 0.2242], ["As", 0.1142, 0.875, 0.2242], ["As", 0.3858, 0.625, 0.2242], ["As", 0.6142, 0.375, 0.2242], ["As", 0.8858, 0.125, 0.2242], ["As", 0.6142, 0.875, 0.2242], ["As", 0.8858, 0.625, 0.2242], ["Al", 0.0, 0.25, 0.1794], ["In", 0.25, 0.0, 0.1794], ["Al", 0.0, 0.75, 0.1794], ["In", 0.25, 0.5, 0.1794], ["Al", 0.5, 0.25, 0.1794], ["In", 0.75, 0.0, 0.1794], ["Al", 0.5, 0.75, 0.1794], ["In", 0.75, 0.5, 0.1794], ["As", 0.1142, 0.125, 0.1345], ["As", 0.3858, 0.375, 0.1345], ["As", 0.1142, 0.625, 0.1345], ["As", 0.3858, 0.875, 0.1345], ["As", 0.6142, 0.125, 0.1345], ["As", 0.8858, 0.375, 0.1345], ["As", 0.6142, 0.625, 0.1345], ["As", 0.8858, 0.875, 0.1345], ["Al", 0.9979, 0.997, 0.0873], ["In", 0.2607, 0.2426, 0.0901], ["Al", 0.0003, 0.5029, 0.0909], ["In", 0.2525, 0.7503, 0.0882], ["Al", 0.5024, 0.9964, 0.0893], ["In", 0.752, 0.2456, 0.0871], ["Al", 0.5088, 0.4913, 0.0897], ["In", 0.7574, 0.7489, 0.0858], ["As", 0.1147, 0.3708, 0.0519], ["As", 0.4052, 0.1315, 0.0443], ["As", 0.1197, 0.8792, 0.04], ["As", 0.3878, 0.6123, 0.0499], ["As", 0.6157, 0.367, 0.0407], ["As", 0.8778, 0.1103, 0.0405], ["As", 0.6123, 0.8728, 0.0428], ["As", 0.9115, 0.6293, 0.0397], ["Al", 0.0097, 0.2423, 0.0063], ["In", 0.2525, 0.0269, 0.0025], ["Al", 0.0569, 0.7298, 0.9899], ["In", 0.2362, 0.4946, 0.0043], ["Al", 0.5053, 0.2439, 0.984], ["In", 0.714, 0.0139, 0.9916], ["Al", 0.517, 0.7167, 0.0039], ["In", 0.7734, 0.4878, 0.0042], ["O", 0.3216, 0.1545, 0.5936], ["O", 0.7795, 0.2478, 0.9209], ["O", 0.1011, 0.2821, 0.5936], ["O", 0.6779, 0.1759, 0.8546], ["Ga", 0.5483, 0.5417, 0.6157], ["O", 0.7126, 0.9012, 0.7545], ["O", 0.5571, 0.2228, 0.7719], ["O", 0.7802, 0.4938, 0.936], ["Ga", 0.2842, 0.334, 0.8352], ["Ga", 0.9077, 0.8351, 0.5181], ["Ga", 0.4211, 0.0253, 0.5963], ["O", 0.5172, 0.5356, 0.9033], ["Ga", 0.2238, 0.1851, 0.7104], ["O", 0.3703, 0.2239, 0.8102], ["Ga", 0.7109, 0.8408, 0.905], ["O", 0.2802, 0.4013, 0.5624], ["O", 0.4422, 0.9186, 0.7315], ["Ga", 0.6087, 0.139, 0.5392], ["O", 0.1732, 0.6272, 0.5784], ["Ga", 0.3451, 0.263, 0.5516], ["Ga", 0.0441, 0.7165, 0.5996], ["O", 0.1337, 0.3544, 0.8501], ["Ga", 0.1078, 0.8069, 0.7788], ["Ga", 0.5758, 0.9924, 0.7542], ["O", 0.219, 0.0651, 0.7419], ["Ga", 0.9245, 0.8302, 0.6807], ["Ga", 0.9347, 0.418, 0.8289], ["O", 0.1197, 0.1385, 0.6659], ["O", 0.3497, 0.0008, 0.9476], ["Ti", 0.6186, 0.4814, 0.7127], ["O", 0.1625, 0.4118, 0.9462], ["Ga", 0.8819, 0.2415, 0.5749], ["Ga", 0.2185, 0.706, 0.6906], ["O", 0.3634, 0.5241, 0.96], ["Ti", 0.1636, 0.1534, 0.6093], ["Ga", 0.6514, 0.6803, 0.5228], ["Ga", 0.8382, 0.3759, 0.687], ["Ga", 0.0404, 0.0785, 0.5281], ["O", 0.4061, 0.5985, 0.6045], ["Ga", 0.1459, 0.6466, 0.5229], ["O", 0.5605, 0.336, 0.9427], ["O", 0.6019, 0.6494, 0.7348], ["Ga", 0.6289, 0.2094, 0.9128], ["O", 0.3902, 0.2238, 0.7124], ["Ga", 0.4216, 0.7535, 0.6067], ["Ga", 0.8331, 0.5766, 0.8868], ["O", 0.1051, 0.6366, 0.4678], ["O", 0.4295, 0.7737, 0.965], ["Ga", 0.6946, 0.7806, 0.6309], ["O", 0.6784, 0.3325, 0.7047], ["O", 0.7546, 0.3248, 0.7856], ["O", 0.6239, 0.1043, 0.4829], ["O", 0.3442, 0.42, 0.8777], ["O", 0.4363, 0.9262, 0.4869], ["O", 0.9194, 0.6946, 0.8605], ["O", 0.2233, 0.2351, 0.5154], ["O", 0.0179, 0.7453, 0.544], ["Ga", 0.9589, 0.1234, 0.6746], ["O", 0.791, 0.5142, 0.7158], ["Ga", 0.2049, 0.2612, 0.9474], ["Ga", 0.3186, 0.6679, 0.9466], ["Ga", 0.1229, 0.3427, 0.5411], ["O", 0.3625, 0.2809, 0.9627], ["Ga", 0.4258, 0.4093, 0.9282], ["Ga", 0.8187, 0.4399, 0.5153], ["O", 0.1079, 0.6786, 0.6521], ["O", 0.1521, 0.6095, 0.8869], ["O", 0.9142, 0.1162, 0.6185], ["Ga", 0.1511, 0.4296, 0.6915], ["O", 0.5399, 0.3627, 0.8378], ["O", 0.4264, 0.023, 0.6542], ["Ga", 0.7071, 0.2168, 0.7412], ["O", 0.5433, 0.2233, 0.6347], ["O", 0.5223, 0.7356, 0.5492], ["Ga", 0.6381, 0.5782, 0.9327], ["Ga", 0.2663, 0.5139, 0.6009], ["O", 0.3103, 0.4229, 0.7866], ["O", 0.9819, 0.4973, 0.7852], ["O", 0.7737, 0.3969, 0.6345], ["O", 0.719, 0.6839, 0.9019], ["Ga", 0.0712, 0.2045, 0.8673], ["O", 0.872, 0.2264, 0.7016], ["O", 0.1865, 0.6604, 0.9794], ["O", 0.623, 0.6252, 0.985], ["O", 0.9179, 0.6184, 0.6174], ["O", 0.7417, 0.8694, 0.8474], ["O", 0.0929, 0.0621, 0.4755], ["O", 0.2328, 0.8912, 0.7986], ["O", 0.1337, 0.1707, 0.986], ["Ga", 0.6652, 0.428, 0.8143], ["Ga", 0.2464, 0.6977, 0.8514], ["O", 0.7003, 0.3379, 0.5043], ["Ga", 0.8508, 0.7835, 0.8206], ["Ga", 0.8019, 0.524, 0.5961], ["O", 0.2758, 0.7424, 0.5073], ["O", 0.9921, 0.7547, 0.9441], ["Ga", 0.656, 0.3033, 0.6143], ["O", 0.3298, 0.7446, 0.8979], ["Ga", 0.7979, 0.2038, 0.8217], ["Ti", 0.5023, 0.6613, 0.7813], ["O", 0.3709, 0.6568, 0.7485], ["O", 0.681, 0.6283, 0.6157], ["O", 0.5851, 0.5675, 0.8162], ["Ga", 0.3554, 0.1008, 0.9025], ["Ti", 0.892, 0.3391, 0.9281], ["O", 0.5311, 0.7971, 0.7999], ["Ga", 0.0435, 0.7303, 0.8941], ["O", 0.9547, 0.8692, 0.7864], ["O", 0.1867, 0.5695, 0.7206], ["Ti", 0.4295, 0.305, 0.7612], ["O", 0.9785, 0.2219, 0.5312], ["O", 0.0167, 0.2503, 0.9174], ["O", 0.4787, 0.4803, 0.4961], ["O", 0.121, 0.0474, 0.575], ["O", 0.9241, 0.8788, 0.465], ["Ga", 0.466, 0.5052, 0.8513], ["O", 0.3679, 0.6159, 0.8251], ["O", 0.7651, 0.7808, 0.5081], ["O", 0.6303, 0.6397, 0.468], ["O", 0.9905, 0.4468, 0.6829], ["O", 0.5449, 0.0265, 0.8079], ["Ga", 0.8933, 0.5799, 0.7524], ["O", 0.1621, 0.6679, 0.7997], ["O", 0.8955, 0.4541, 0.4699], ["O", 0.5438, 0.0247, 0.5655], ["O", 0.9835, 0.8565, 0.6289], ["O", 0.3321, 0.7756, 0.6608], ["O", 0.4884, 0.1647, 0.8866], ["O", 0.1336, 0.8195, 0.8616], ["Ga", 0.9818, 0.5946, 0.6682], ["Ga", 0.8586, 0.9759, 0.7561], ["Ga", 0.1951, 0.9631, 0.8478], ["O", 0.7595, 0.8871, 0.6006], ["O", 0.5151, 0.4366, 0.751], ["O", 0.6184, 0.0927, 0.7132], ["O", 0.7895, 0.4781, 0.8445], ["Ga", 0.5282, 0.1882, 0.8305], ["O", 0.9623, 0.4648, 0.8882], ["Ga", 0.7173, 0.7525, 0.7345], ["O", 0.5409, 0.8045, 0.6421], ["Ga", 0.4075, 0.875, 0.9162], ["O", 0.338, 0.9713, 0.8704], ["O", 0.9262, 0.9795, 0.7041], ["Ga", 0.405, 0.8241, 0.5253], ["O", 0.1695, 0.3171, 0.727], ["O", 0.7432, 0.5596, 0.5425], ["O", 0.1799, 0.8221, 0.7271], ["O", 0.363, 0.8785, 0.5796], ["O", 0.9159, 0.3435, 0.9835], ["O", 0.2319, 0.1946, 0.897], ["Ga", 0.5018, 0.1508, 0.6794], ["O", 0.5419, 0.4941, 0.6681], ["O", 0.934, 0.2616, 0.8378], ["Ti", 0.2642, 0.5694, 0.7713], ["O", 0.8797, 0.4009, 0.5664], ["O", 0.7705, 0.9295, 0.9419], ["Ga", 0.8907, 0.9642, 0.5994], ["O", 0.9568, 0.6929, 0.7128], ["O", 0.2397, 0.4463, 0.6484], ["O", 0.5866, 0.4204, 0.5828], ["O", 0.8029, 0.6904, 0.7779], ["Ga", 0.2873, 0.9343, 0.7481], ["Ga", 0.5836, 0.9, 0.8373], ["Ga", 0.124, 0.4583, 0.895], ["O", 0.0937, 0.4743, 0.5148], ["O", 0.7991, 0.11, 0.7749], ["Ga", 0.4408, 0.8793, 0.6768], ["O", 0.9226, 0.9762, 0.544], ["O", 0.4916, 0.2518, 0.5347], ["O", 0.0867, 0.068, 0.8443], ["O", 0.5541, 0.8797, 0.8922], ["Ga", 0.564, 0.3915, 0.5268], ["O", 0.5986, 0.1331, 0.9654], ["O", 0.724, 0.2067, 0.574], ["O", 0.7695, 0.7874, 0.6823]]}, "structure_after_r2scan": {"lattice_angstrom": [[11.771, 0.0, 0.0], [0.0, 11.771, 0.0], [0.0, 0.0, 32.811]], "sites_fractional": [["Al", 0.9977, 0.9762, 0.4416], ["In", 0.2053, 0.1928, 0.4514], ["Al", 0.0245, 0.5017, 0.4616], ["In", 0.2327, 0.7373, 0.4432], ["Al", 0.5175, 0.0006, 0.4568], ["In", 0.7188, 0.2281, 0.4497], ["Al", 0.523, 0.5295, 0.4512], ["In", 0.7575, 0.748, 0.4421], ["As", 0.1121, 0.3638, 0.4099], ["As", 0.3896, 0.124, 0.4112], ["As", 0.1218, 0.8736, 0.3964], ["As", 0.3881, 0.6253, 0.4043], ["As", 0.6095, 0.3771, 0.4047], ["As", 0.8805, 0.1258, 0.4069], ["As", 0.6144, 0.8792, 0.4048], ["As", 0.8985, 0.6202, 0.4033], ["Al", 0.9965, 0.2515, 0.3606], ["In", 0.2616, 0.0079, 0.3587], ["Al", 0.9962, 0.7468, 0.3571], ["In", 0.2477, 0.4922, 0.3616], ["Al", 0.496, 0.2519, 0.3605], ["In", 0.7501, 0.0006, 0.3591], ["Al", 0.5007, 0.7525, 0.3593], ["In", 0.7541, 0.5018, 0.3606], ["As", 0.1142, 0.125, 0.3139], ["As", 0.3858, 0.375, 0.3139], ["As", 0.1142, 0.625, 0.3139], ["As", 0.3858, 0.875, 0.3139], ["As", 0.6142, 0.125, 0.3139], ["As", 0.8858, 0.375, 0.3139], ["As", 0.6142, 0.625, 0.3139], ["As", 0.8858, 0.875, 0.3139], ["Al", 0.0, 0.0, 0.2691], ["In", 0.25, 0.25, 0.2691], ["Al", 0.0, 0.5, 0.2691], ["In", 0.25, 0.75, 0.2691], ["Al", 0.5, 0.0, 0.2691], ["In", 0.75, 0.25, 0.2691], ["Al", 0.5, 0.5, 0.2691], ["In", 0.75, 0.75, 0.2691], ["As", 0.1142, 0.375, 0.2242], ["As", 0.3858, 0.125, 0.2242], ["As", 0.1142, 0.875, 0.2242], ["As", 0.3858, 0.625, 0.2242], ["As", 0.6142, 0.375, 0.2242], ["As", 0.8858, 0.125, 0.2242], ["As", 0.6142, 0.875, 0.2242], ["As", 0.8858, 0.625, 0.2242], ["Al", 0.0, 0.25, 0.1794], ["In", 0.25, 0.0, 0.1794], ["Al", 0.0, 0.75, 0.1794], ["In", 0.25, 0.5, 0.1794], ["Al", 0.5, 0.25, 0.1794], ["In", 0.75, 0.0, 0.1794], ["Al", 0.5, 0.75, 0.1794], ["In", 0.75, 0.5, 0.1794], ["As", 0.1142, 0.125, 0.1345], ["As", 0.3858, 0.375, 0.1345], ["As", 0.1142, 0.625, 0.1345], ["As", 0.3858, 0.875, 0.1345], ["As", 0.6142, 0.125, 0.1345], ["As", 0.8858, 0.375, 0.1345], ["As", 0.6142, 0.625, 0.1345], ["As", 0.8858, 0.875, 0.1345], ["Al", 0.9934, 0.9991, 0.0873], ["In", 0.2562, 0.2466, 0.0906], ["Al", 0.9963, 0.5047, 0.0908], ["In", 0.2475, 0.7548, 0.089], ["Al", 0.4987, 0.9994, 0.0891], ["In", 0.7473, 0.2491, 0.0871], ["Al", 0.5033, 0.4947, 0.0896], ["In", 0.7519, 0.7527, 0.0867], ["As", 0.1052, 0.3678, 0.0514], ["As", 0.3974, 0.134, 0.0435], ["As", 0.111, 0.8785, 0.0397], ["As", 0.3785, 0.6147, 0.0498], ["As", 0.6044, 0.3662, 0.0399], ["As", 0.868, 0.109, 0.0401], ["As", 0.6055, 0.8734, 0.0421], ["As", 0.9015, 0.6312, 0.0401], ["Al", 0.9959, 0.2424, 0.0057], ["In", 0.2392, 0.0304, 0.0036], ["Al", 0.0413, 0.7294, 0.9905], ["In", 0.225, 0.4962, 0.0058], ["Al", 0.4908, 0.2428, 0.9828], ["In", 0.703, 0.0162, 0.9903], ["Al", 0.5047, 0.7209, 0.0039], ["In", 0.7568, 0.4949, 0.0054], ["O", 0.3058, 0.1451, 0.5916], ["O", 0.7576, 0.2526, 0.9175], ["O", 0.0802, 0.2729, 0.5842], ["O", 0.6536, 0.1683, 0.8533], ["Ga", 0.5379, 0.532, 0.6141], ["O", 0.6886, 0.8936, 0.7522], ["O", 0.5157, 0.2241, 0.7721], ["O", 0.7615, 0.4945, 0.9357], ["Ga", 0.2584, 0.3267, 0.8397], ["Ga", 0.9003, 0.8187, 0.5168], ["Ga", 0.4053, 0.0153, 0.5946], ["O", 0.499, 0.5359, 0.9016], ["Ga", 0.2085, 0.1726, 0.7053], ["O", 0.3379, 0.2224, 0.8102], ["Ga", 0.6898, 0.84, 0.9042], ["O", 0.2788, 0.3951, 0.5648], ["O", 0.415, 0.911, 0.7301], ["Ga", 0.5988, 0.1275, 0.5384], ["O", 0.1627, 0.6156, 0.5784], ["Ga", 0.3407, 0.2546, 0.5513], ["Ga", 0.0311, 0.6995, 0.5997], ["O", 0.1062, 0.3565, 0.8504], ["Ga", 0.0824, 0.806, 0.7792], ["Ga", 0.5482, 0.979, 0.7542], ["O", 0.1822, 0.0536, 0.736], ["Ga", 0.9059, 0.8182, 0.6812], ["Ga", 0.9181, 0.4161, 0.8304], ["O", 0.1039, 0.1413, 0.6617], ["O", 0.3292, 0.0025, 0.9467], ["Ti", 0.5929, 0.4694, 0.7136], ["O", 0.1425, 0.4121, 0.9464], ["Ga", 0.8635, 0.227, 0.5728], ["Ga", 0.1999, 0.6996, 0.6914], ["O", 0.3471, 0.5244, 0.9596], ["Ti", 0.146, 0.1498, 0.6044], ["Ga", 0.6422, 0.6685, 0.5226], ["Ga", 0.819, 0.3631, 0.6892], ["Ga", 0.0163, 0.0644, 0.5262], ["O", 0.395, 0.5897, 0.6053], ["Ga", 0.1376, 0.6405, 0.5221], ["O", 0.5428, 0.3353, 0.9411], ["O", 0.5786, 0.64, 0.7341], ["Ga", 0.6079, 0.2069, 0.911], ["O", 0.369, 0.1988, 0.7095], ["Ga", 0.416, 0.7439, 0.6028], ["Ga", 0.8134, 0.5769, 0.8871], ["O", 0.0966, 0.6362, 0.4665], ["O", 0.415, 0.7762, 0.9649], ["Ga", 0.678, 0.7704, 0.6315], ["O", 0.6586, 0.3211, 0.7062], ["O", 0.7224, 0.3174, 0.7873], ["O", 0.6171, 0.0942, 0.4825], ["O", 0.3211, 0.4215, 0.8786], ["O", 0.4275, 0.9147, 0.4839], ["O", 0.8985, 0.6948, 0.86], ["O", 0.2216, 0.2385, 0.5134], ["O", 0.0065, 0.7277, 0.5439], ["Ga", 0.9438, 0.1137, 0.6722], ["O", 0.7698, 0.5004, 0.7175], ["Ga", 0.1902, 0.2637, 0.947], ["Ga", 0.3034, 0.6697, 0.9485], ["Ga", 0.1363, 0.3534, 0.5397], ["O", 0.3464, 0.2805, 0.9615], ["Ga", 0.4085, 0.4101, 0.9281], ["Ga", 0.812, 0.4287, 0.5152], ["O", 0.0945, 0.6624, 0.6522], ["O", 0.1275, 0.6091, 0.8856], ["O", 0.9011, 0.1019, 0.617], ["Ga", 0.1408, 0.4226, 0.6947], ["O", 0.5187, 0.3578, 0.8418], ["O", 0.4121, 0.0093, 0.6519], ["Ga", 0.6603, 0.2117, 0.7461], ["O", 0.5245, 0.2153, 0.6345], ["O", 0.5109, 0.7265, 0.549], ["Ga", 0.6183, 0.5768, 0.9323], ["Ga", 0.2556, 0.5085, 0.6036], ["O", 0.2846, 0.4253, 0.7907], ["O", 0.9617, 0.4903, 0.7851], ["O", 0.7574, 0.3865, 0.636], ["O", 0.6971, 0.6833, 0.9007], ["Ga", 0.0445, 0.2045, 0.8672], ["O", 0.8681, 0.2191, 0.7001], ["O", 0.1706, 0.6595, 0.9797], ["O", 0.6076, 0.6268, 0.9841], ["O", 0.9067, 0.5997, 0.6176], ["O", 0.7194, 0.8673, 0.846], ["O", 0.0855, 0.0547, 0.4757], ["O", 0.2057, 0.8941, 0.7974], ["O", 0.1187, 0.1702, 0.9841], ["Ga", 0.6445, 0.4212, 0.819], ["Ga", 0.2248, 0.6985, 0.853], ["O", 0.694, 0.3272, 0.5042], ["Ga", 0.8275, 0.7801, 0.8198], ["Ga", 0.789, 0.5092, 0.5964], ["O", 0.2669, 0.7347, 0.5073], ["O", 0.9737, 0.7508, 0.9446], ["Ga", 0.6411, 0.292, 0.615], ["O", 0.3069, 0.7459, 0.8992], ["Ga", 0.7759, 0.197, 0.8217], ["Ti", 0.4792, 0.6606, 0.7803], ["O", 0.3479, 0.6573, 0.7492], ["O", 0.6685, 0.6199, 0.6142], ["O", 0.5551, 0.5533, 0.8116], ["Ga", 0.3326, 0.1004, 0.9017], ["Ti", 0.8702, 0.3402, 0.9292], ["O", 0.5151, 0.796, 0.7985], ["Ga", 0.0219, 0.731, 0.8942], ["O", 0.9294, 0.8661, 0.7851], ["O", 0.1721, 0.5624, 0.7217], ["Ti", 0.3779, 0.3007, 0.7576], ["O", 0.9275, 0.1886, 0.5253], ["O", 0.9936, 0.2505, 0.9169], ["O", 0.4723, 0.4713, 0.4959], ["O", 0.1066, 0.0404, 0.5719], ["O", 0.9177, 0.8714, 0.4648], ["Ga", 0.4406, 0.5023, 0.8508], ["O", 0.346, 0.6192, 0.8258], ["O", 0.7557, 0.7694, 0.5084], ["O", 0.6214, 0.6313, 0.4678], ["O", 0.9795, 0.4352, 0.6873], ["O", 0.5203, 0.0233, 0.8068], ["Ga", 0.8722, 0.5716, 0.7523], ["O", 0.1387, 0.6688, 0.8003], ["O", 0.8903, 0.4466, 0.4705], ["O", 0.5257, 0.0146, 0.5628], ["O", 0.9647, 0.8386, 0.6292], ["O", 0.311, 0.7654, 0.6602], ["O", 0.4654, 0.162, 0.8853], ["O", 0.1116, 0.8203, 0.8615], ["Ga", 0.9691, 0.5797, 0.6688], ["Ga", 0.8315, 0.9735, 0.7537], ["Ga", 0.1727, 0.9632, 0.8475], ["O", 0.7384, 0.8843, 0.6039], ["O", 0.4676, 0.4216, 0.7425], ["O", 0.5923, 0.0843, 0.7151], ["O", 0.7708, 0.4811, 0.8435], ["Ga", 0.5006, 0.189, 0.8294], ["O", 0.9403, 0.4645, 0.8885], ["Ga", 0.6949, 0.7428, 0.7344], ["O", 0.5238, 0.7923, 0.6421], ["Ga", 0.3872, 0.8757, 0.9166], ["O", 0.3154, 0.9709, 0.8696], ["O", 0.9053, 0.9699, 0.7027], ["Ga", 0.395, 0.8178, 0.5236], ["O", 0.1965, 0.3129, 0.7282], ["O", 0.7328, 0.5471, 0.5424], ["O", 0.154, 0.814, 0.727], ["O", 0.3501, 0.8683, 0.578], ["O", 0.8969, 0.3415, 0.984], ["O", 0.2149, 0.2024, 0.8945], ["Ga", 0.4838, 0.1367, 0.6778], ["O", 0.5333, 0.485, 0.6665], ["O", 0.911, 0.2587, 0.8363], ["Ti", 0.2409, 0.5694, 0.774], ["O", 0.8656, 0.3865, 0.567], ["O", 0.7518, 0.9343, 0.9386], ["Ga", 0.8752, 0.9491, 0.5997], ["O", 0.9383, 0.6807, 0.7122], ["O", 0.2168, 0.4304, 0.6478], ["O", 0.5751, 0.4093, 0.5825], ["O", 0.7823, 0.684, 0.7774], ["Ga", 0.2595, 0.9292, 0.7462], ["Ga", 0.5619, 0.9004, 0.8371], ["Ga", 0.1017, 0.4592, 0.8961], ["O", 0.0895, 0.4752, 0.5126], ["O", 0.7708, 0.105, 0.7742], ["Ga", 0.419, 0.8667, 0.6756], ["O", 0.9124, 0.953, 0.5454], ["O", 0.4847, 0.2426, 0.5337], ["O", 0.0649, 0.0686, 0.8446], ["O", 0.5323, 0.8773, 0.8915], ["Ga", 0.5586, 0.3817, 0.5259], ["O", 0.583, 0.132, 0.9633], ["O", 0.7061, 0.1946, 0.5754], ["O", 0.7513, 0.7739, 0.6828]]}, "definitions": "The barrier for holes is the channel's valence edge less the insulator's, and that for electrons is the insulator's conduction edge less the channel's. By our own rule, the glass's valence edge passes over one filled level for every 20 anions, which in oxides usually puts it 0.2 to 0.7 eV under the highest, and with nitrogen can put it further. Its conduction edge passes over up to as many empty levels that are spread over fewer than ten atoms.", "run_times": ["r²SCAN and HSE06 on the channel's crystal in our DFT code (8 atoms): 322 s on 16 vCPUs (Intel Xeon).", "melt, quench and vibrations of the glass with PET-MAD, 6 runs (120 atoms): 1,070 to 3,274 s each on 4 vCPUs (AMD EPYC, Intel Xeon).", "r²SCAN relaxation of the glass in our DFT code, 6 runs (120 atoms): 166 to 704 s each on 16 vCPUs (AMD EPYC, Intel Xeon).", "levels of the glass in our DFT code, once with HSE06 and twice with dielectric-dependent PBE0, 6 runs (120 atoms): 421 to 1,448 s each on 16 vCPUs (AMD EPYC, Intel Xeon).", "melt and quench of the insulator on the channel with PET-MAD, 10 runs (263 atoms): 583 to 2,825 s each on 16 vCPUs (AMD EPYC, Intel Xeon).", "r²SCAN relaxation of the stack in our DFT code, 10 runs (263 atoms): 262 to 551 s each on 16 vCPUs (AMD EPYC, Intel Xeon)."]}